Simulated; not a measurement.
{"formula": "Na3Tm2ScS6", "space_group": "C2/m", "property": "orbital make-up of the electronic states", "method": {"name": "r²SCAN, with Löwdin's projections of the states", "program": "our DFT code", "known_error": "In our tests on 61 crystals, our DFT code and VASP agreed within 0.05 eV on a centre and 1 point on a share nine times in ten, but another choice of orbitals often changes a share by 10 to 60% of itself, and typically moves a centre by 0.1 eV, or by 0.3 for an early metal's d and 0.7 for a metal's p."}, "notes": ["Our DFT code projects the states on free atoms' orbitals, made orthogonal by Löwdin's method, and our own script averages over energy, so counts and shares are approximate.", "A shell's centre is the mean energy of the middle 80% of its filled states, over all its element's atoms, and its marks are the means around their 10% and 90% points. Its count includes its share of the bonds, so a formally empty shell has one too.", "Energies are from the valence-band top, and states are counted down to −17 eV. A shell may have gaps between its marks, so its centre is a mean and needn't be a level. Weight in a distant band can pull a mark far out, and the centre too.", "The shares of the highest filled and the lowest empty state are means over any states that are degenerate with them. Those within 0.3 eV can differ, since a flatter band nearby can outweigh that state.", "The rest of the states lies in shells that aren't named, such as most elements' outer s, or in no orbital, as between the atoms. Most metals' empty p shells aren't projected on, so their neighbours' counts and shares take in part of that weight.", "The d shells of Tm and Sc are wide enough to take in part of the neighbours' states, so their weight in the filled states can be too high.", "The remaining notes are on the crystal's structure and ground state.", "Tm is calculated as trivalent, with its 4f electrons held in the core, so their moment and levels are left out. Its PAW file is pslibrary's, regenerated with an added f projector that was set by agreement with VASP.", "Tm's empty 4f level may really lie below the conduction band, and narrow the gap.", "The gap in r²SCAN is usually too narrow, unless a real 4f level lies inside it."], "values": {"filled_shells": {"Tm 5d": {"electrons_per_atom": 1.8, "centre_eV": null, "lower_mark_eV": null, "upper_mark_eV": -1.3}, "Sc 3d": {"electrons_per_atom": 1.5, "centre_eV": null, "lower_mark_eV": null, "upper_mark_eV": -1.2}, "S 3p": {"electrons_per_atom": 4.9, "centre_eV": -1.75, "lower_mark_eV": -3.0, "upper_mark_eV": -0.6}}, "shares_within_0.3_eV_of_the_valence_band_top_percent": {"S 3p": 97, "Tm 5d": 1, "Sc 3d": 1, "the rest": 1}, "shares_within_0.3_eV_of_the_conduction_band_bottom_percent": {"Sc 3d": 47, "Tm 5d": 34, "S 3p": 8, "the rest": 11}, "shares_of_the_highest_filled_state_percent": {"S 3p": 99, "the rest": 1}, "shares_of_the_lowest_empty_state_percent": {"Sc 3d": 44, "Tm 5d": 38, "S 3p": 7, "the rest": 11}}, "structure": {"cell": {"a": 6.691, "b": 11.59, "c": 6.958, "beta": 108.71}, "sites": [["Na", "2a", 0, 0, 0], ["Na", "4g", 0, 0.3328, 0], ["Tm", "4h", 0, 0.1666, 0.5], ["Sc", "2d", 0, 0.5, 0.5], ["S", "4i", 0.2496, 0, 0.7221], ["S", "8j", 0.2366, 0.3376, 0.7229]], "relaxed_in": "r²SCAN", "starting_structure": "a calculated one from the Alexandria database"}, "ground_state": {"method": "r²SCAN", "program": "our DFT code", "energy_above_hull_meV_per_atom": 4, "magnetic_order_without_4f_moments": "none"}, "notes_on_the_results": {"notes": ["Part of Tm 5d lies far down, among the s bands, which pull its lower mark down to −11.4 eV, and can pull its centre too, which comes out at −3.39 eV, so neither is given as a value.", "Part of Sc 3d lies far down, among the s bands, which pull its lower mark down to −8.3 eV, and can pull its centre too, which comes out at −2.27 eV, so neither is given as a value."]}, "run_times": {"this_property": ["Our DFT code, r²SCAN single point with density of states (12 atoms, 100 k-points, 900-point k-mesh for the density of states): 38 s on 16 vCPUs (Intel Xeon)."]}}